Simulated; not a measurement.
{"formula": "Ag3Mg2SnS6", "space_group": "C2/m", "property": "orbital make-up of the electronic states", "method": {"name": "r²SCAN, with Löwdin's projections of the states", "program": "our DFT code", "known_error": "In our tests on 61 crystals, our DFT code and VASP agreed within 0.05 eV on a centre and 1 point on a share nine times in ten, but another choice of orbitals often changes a share by 10 to 60% of itself, and typically moves a centre by 0.1 eV, or by 0.3 for an early metal's d and 0.7 for a metal's p."}, "notes": ["Our DFT code projects the states on free atoms' orbitals, made orthogonal by Löwdin's method, and our own script averages over energy, so counts and shares are approximate.", "A shell's centre is the mean energy of the middle 80% of its filled states, over all its element's atoms, and its marks are the means around their 10% and 90% points. Its count includes its share of the bonds, so a formally empty shell has one too.", "Energies are from the Fermi level, and states are counted down to −12 eV, or −17 for Sn 5s, Sn 5p and S 3p. A shell may have gaps between its marks, so its centre is a mean and needn't be a level. Weight in a distant band can pull a mark far out, and the centre too.", "Densities of states are of both spins, and are converged to about 5%, except beside narrow peaks and in dips. Those at the Fermi level are averaged over about 0.1 eV, so beside a steep edge they take in its tail.", "The rest of the states lies in shells that aren't named, such as most elements' outer s, or in no orbital, as between the atoms. Most metals' empty p shells aren't projected on, so their neighbours' counts and shares take in part of that weight.", "These states are calculated without spin–orbit coupling, which would split Sn 5p."], "values": {"filled_shells": {"Ag 4d": {"electrons_per_atom": 9.8, "centre_eV": -3.22, "lower_mark_eV": -4.4, "upper_mark_eV": -1.5}, "Sn 5s": {"electrons_per_atom": 1.2, "centre_eV": -8.06, "lower_mark_eV": -13.7, "upper_mark_eV": -3.6}, "Sn 5p": {"electrons_per_atom": 2.0, "centre_eV": null, "lower_mark_eV": null, "upper_mark_eV": -1.6}, "S 3p": {"electrons_per_atom": 5.0, "centre_eV": -2.69, "lower_mark_eV": -5.1, "upper_mark_eV": -0.5}}, "states_at_the_fermi_level_per_eV_per_atom": 0.49, "mean_states_per_eV_per_atom_in_ranges_from_the_fermi_level": {"−1.5 to 0 eV": 0.7, "−0.3 to 0 eV": 0.65, "0 to 0.3 eV": 0.27, "0 to 1.5 eV": 0.074}, "shares_at_the_fermi_level_percent": {"S 3p": 72, "Ag 4d": 23, "Sn 5p": 1, "the rest": 4}, "states_at_the_fermi_level_per_eV_per_atom_of_its_element": {"Ag 4d": 0.46, "Sn 5s": 0.016, "Sn 5p": 0.034, "S 3p": 0.7}}, "structure": {"cell": {"a": 6.495, "b": 11.256, "c": 6.515, "beta": 106.61}, "sites": [["Ag", "2a", 0, 0, 0], ["Ag", "4g", 0, 0.3362, 0], ["Mg", "4h", 0, 0.1672, 0.5], ["Sn", "2d", 0, 0.5, 0.5], ["S", "4i", 0.2339, 0, 0.7239], ["S", "8j", 0.227, 0.3357, 0.7344]], "relaxed_in": "r²SCAN", "starting_structure": "a calculated one from the Alexandria database"}, "ground_state": {"method": "r²SCAN", "program": "our DFT code", "energy_above_hull_meV_per_atom": 69, "magnetic_order": "none"}, "notes_on_the_results": {"notes": ["Part of Sn 5p lies far down, among the s bands, which pull its lower mark down to −12.8 eV, and can pull its centre too, which comes out at −6.61 eV, so neither is given as a value.", "Within 1.5 eV of the Fermi level the density of states, per eV and atom and averaged over about 0.1 eV, is highest (0.79) at −0.35 eV. Unaveraged, it is under 0.002, as in a gap or a very light band, from about +0.38 to +1.23 eV.", "The remaining notes are on the crystal's structure and ground state.", "The ground state's Fermi level lies about 0.4 eV below a gap of about 0.9 eV, with 1 hole between them for every 12 atoms."]}, "run_times": {"this_property": ["Our DFT code, r²SCAN single point with density of states (12 atoms, 294 k-points, 1,584-point k-mesh for the density of states): 38 s on 16 vCPUs (AMD EPYC)."]}}